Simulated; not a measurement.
{"formula": "AgSn2TeS3", "space_group": "R-3m", "property": "Seebeck coefficient against doping and temperature", "of": {"carriers": "electrons"}, "method": {"name": "Boltzmann equation at a constant relaxation time, on r²SCAN's bands with spin–orbit coupling and without rVV10", "program": "The DFT code and BoltzTraP2 26.3.1", "known_error": "In our tests on six undoped semimetals at 300 K, it had the wrong sign in four, and missed the measured coefficients by 9 to 177 μV/K. In later tests with the DFT code on ScAs and WSi₂, whose bands overlap by over 1 eV, it had the right signs, and missed their small coefficients by up to 7 μV/K. In our tests on 18 doped crystals with gaps under 1 eV in r²SCAN, it missed 76 measured coefficients by 24 μV/K in the median, and nine in ten by under 100."}, "notes": ["BoltzTraP2 interpolated the bands from 214 k-points that symmetry leaves distinct, and misses further points near the edges by about 1 meV.", "Each mass is that of one parabolic band with as many electrons and the same conductivity or Seebeck coefficient. Those are of the electrons alone, and count the undoped crystal's own among them.", "The values without an axis are for grains of all orientations side by side.", "While one sign of carrier conducts, the coefficient depends on how the relaxation time changes with energy, and not on its length. The second set of values has scattering in proportion to the density of states, which in doped crystals missed measurements by more, nearly always falling short, and sometimes had the wrong sign.", "The highest power factor is sought among the dopings of 10¹⁷ to 10²¹ per cm³ that give the coefficient the carriers' own sign, and leave the Fermi level within 0.5 eV of the gap.", "Doping only moves the Fermi level in the static crystal's bands, which is crude at 10²¹ per cm³. Phonon drag and polarons are left out, and whether the crystal can be so doped or so heated isn't calculated.", "The remaining notes are on the crystal's structure and ground state.", "r²SCAN+rVV10 puts Cu's and Ag's filled d levels too high, so such a compound's gap is typically 0.6 to 1.1 eV too narrow, and can close."], "caution": "Some of these results are doubtful; see the notes after them.", "structure": {"cell": {"a": 7.841, "c": 20.267}, "sites": [["Ag", "6c", 0, 0, 0.4261], ["Sn", "3a", 0, 0, 0], ["Sn", "9d", 0.5, 0, 0.5], ["Te", "6c", 0, 0, 0.2597], ["S", "18h", 0.153, 0.847, 0.0982]], "relaxed_in": "r²SCAN+rVV10", "starting_structure": "a calculated one from the Alexandria database"}, "values": {"net_doping_per_cm3": [1e+18, 1e+19, 1e+20, 1e+21], "seebeck_coefficient_microvolt_per_K": {"300 K": [-41, -272, -179, -42], "600 K": [-35, -59, -181, -80], "900 K": [-53, -60, -115, -109]}, "seebeck_coefficient_with_scattering_by_density_of_states_microvolt_per_K": {"300 K": [-182, -144, -103, -24], "600 K": [-117, -126, -148, -47], "900 K": [-97, -100, -122, -68]}, "seebeck_coefficient_by_axis_microvolt_per_K": {"a": {"300 K": [-314, -342, -187, -44], "600 K": [-198, -210, -226, -85], "900 K": [-168, -172, -193, -116]}, "c": {"300 K": [172, -165, -164, -36], "600 K": [121, 99, -93, -67], "900 K": [82, 76, 11, -86]}}, "conductivity_over_relaxation_time_1e18_per_ohm_m_s": {"300 K": [0.23, 0.41, 3.4, 36], "600 K": [2.7, 2.7, 4.4, 35], "900 K": [7.1, 7.2, 8.2, 34]}, "conductivity_over_relaxation_time_by_axis_1e18_per_ohm_m_s": {"a": {"300 K": [0.15, 0.37, 3.4, 40], "600 K": [2.0, 2.1, 4.4, 39], "900 K": [5.8, 5.9, 7.6, 38]}, "c": {"300 K": [0.38, 0.48, 3.4, 29], "600 K": [4.1, 4.0, 4.6, 27], "900 K": [9.8, 9.7, 9.4, 26]}}, "undoped_seebeck_coefficient_microvolt_per_K": {"300 K": 16, "600 K": -32, "900 K": -53}, "undoped_seebeck_coefficient_with_scattering_by_density_of_states_microvolt_per_K": {"300 K": -180, "600 K": -116, "900 K": -96}, "undoped_seebeck_coefficient_by_axis_microvolt_per_K": {"a": {"300 K": -289, "600 K": -196, "900 K": -168}, "c": {"300 K": 221, "600 K": 124, "900 K": 83}}, "undoped_conductivity_over_relaxation_time_1e18_per_ohm_m_s": {"300 K": 0.23, "600 K": 2.7, "900 K": 7.1}, "undoped_conductivity_over_relaxation_time_by_axis_1e18_per_ohm_m_s": {"a": {"300 K": 0.14, "600 K": 1.9, "900 K": 5.8}, "c": {"300 K": 0.41, "600 K": 4.1, "900 K": 9.8}}, "undoped_carriers_of_each_sign_per_cm3": {"300 K": 3.4e+18, "600 K": 4.3e+19, "900 K": 1.2e+20}, "fermi_level_above_the_conduction_band_bottom_eV": {"300 K": [-0.04, -0.01, 0.06, 0.26], "600 K": [-0.03, -0.02, 0.03, 0.25], "900 K": [-0.02, -0.01, 0.02, 0.24]}, "conductivity_mass_in_electron_masses": {"300 K": [0.82, 0.83, 0.82, 0.78], "600 K": [0.8, 0.8, 0.79, 0.8], "900 K": [0.8, 0.8, 0.8, 0.84]}, "seebeck_mass_in_electron_masses": {"300 K": [1.6, 1.6, 1.7, 1.4], "600 K": [1.6, 1.6, 1.6, 1.4], "900 K": [1.5, 1.5, 1.5, 1.4]}, "highest_power_factor_over_relaxation_time_1e10_W_per_m_K2_s": {"300 K": 12, "600 K": 27, "900 K": 41}, "doping_at_that_power_factor_per_cm3": {"300 K": 2e+20, "600 K": 4e+20, "900 K": 8e+20}, "seebeck_coefficient_at_that_power_factor_microvolt_per_K": {"300 K": -139, "600 K": -134, "900 K": -124}, "gap_of_these_bands_eV": 0.15}, "ground_state": {"method": "r²SCAN+rVV10", "program": "dft", "energy_above_hull_meV_per_atom": 60, "magnetic_order": "none"}, "notes_on_the_results": {"notes": ["The undoped crystal's own electrons and holes change the coefficient by 10 μV/K or more up to 10¹⁹ per cm³ at 300 K, up to 10²⁰ at 600 K and up to 10²⁰ at 900 K, and the second set's often at heavier doping and lower temperature too. Those values hang on the gap, and on giving electrons and holes the same relaxation time. r²SCAN usually makes a gap too narrow. HSE06 gives these bands a gap of 0.49 eV.", "The bands have a gap of 0.15 eV, against a gap of 0.13 eV without spin–orbit coupling. A narrow gap or an overlap can change much with the method, and these results with it.", "Within 0.3 eV of their bottom, the conduction bands have minima at Γ (one valley), at Γ (one valley, 0.03 eV higher) and at Γ (one valley, 0.06 eV higher).", "The undoped values hang on the gap, and the coefficient above all on the assumption that electrons and holes have the same relaxation time. At 300 K the two sets disagree even in its sign, so the bands alone don't settle it."]}, "run_times": {"this_property": ["r²SCAN single point, 2 runs (14 atoms): 8 s (3×3×3 k-mesh) and 12 s (5×5×5 k-mesh) on 4 vCPUs (AMD EPYC).", "r²SCAN single point with band energies (14 atoms, 4×4×4 k-mesh, bands at 61 k-points): 12 s on 16 vCPUs (AMD EPYC).", "r²SCAN single point with band energies, 3 runs (14 atoms, 4×4×4 k-mesh): from 14 s (bands at 15 k-points) to 17 s (bands at 19 k-points) on 4 vCPUs (AMD EPYC), summing to 46 s.", "r²SCAN+SOC single point with band energies, 3 runs (14 atoms, 4×4×4 k-mesh): from 23 s (bands at 19 k-points) to 64 s (bands at 109 k-points) on 16 vCPUs (Intel Xeon), summing to 2.5 min.", "BoltzTraP2, band interpolation and Boltzmann transport (14 atoms, 7 bands, 214 irreducible k-points): 2 s on 4 vCPUs (Intel Xeon).", "BoltzTraP2, band interpolation and search for valleys (14 atoms, 7 bands, 214 irreducible k-points): 3 s on 4 vCPUs (Intel Xeon).", "Together these used 48 vCPU-minutes."]}}